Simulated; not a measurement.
{"formula": "CuNiPdSe4", "space_group": "Imma", "property": "orbital make-up of the electronic states", "method": {"name": "r²SCAN, with Löwdin's projections of the states", "program": "our DFT code", "known_error": "In our tests on 61 crystals, our DFT code and VASP agreed within 0.05 eV on a centre and 1 point on a share nine times in ten, but another choice of orbitals often changes a share by 10 to 60% of itself, and typically moves a centre by 0.1 eV, or by 0.3 for an early metal's d and 0.7 for a metal's p."}, "notes": ["Our DFT code projects the states on free atoms' orbitals, made orthogonal by Löwdin's method, and our own script averages over energy, so counts and shares are approximate.", "A shell's centre is the mean energy of the middle 80% of its filled states, over all its element's atoms, and its marks are the means around their 10% and 90% points. Its count includes its share of the bonds, so a formally empty shell has one too.", "Energies are from the Fermi level, and states are counted down to −12 eV, or −17 for Se 4p. A shell may have gaps between its marks, so its centre is a mean and needn't be a level. Weight in a distant band can pull a mark far out, and the centre too.", "Densities of states are of both spins, and are converged to about 5%, except beside narrow peaks and in dips. Those at the Fermi level are averaged over about 0.1 eV, so beside a steep edge they take in its tail.", "The rest of the states lies in shells that aren't named, such as most elements' outer s, or in no orbital, as between the atoms. Most metals' empty p shells aren't projected on, so their neighbours' counts and shares take in part of that weight.", "These states are calculated without spin–orbit coupling, which would split Se 4p.", "The remaining notes are on the crystal's structure and ground state.", "Without a U, r²SCAN can turn an insulating sulfide or selenide with moments into a metal, as r²SCAN did GaV₄S₈ in our tests, though most such metals had no gap in HSE06 either.", "r²SCAN can give a metal moments that are too large, or that the real one lacks, and can choose the wrong order."], "values": {"filled_shells": {"Cu 3d": {"electrons_per_atom": 9.6, "centre_eV": -2.69, "lower_mark_eV": -4.1, "upper_mark_eV": -1.5}, "Ni 3d": {"electrons_per_atom": 8.6, "centre_eV": -2.72, "lower_mark_eV": -4.6, "upper_mark_eV": -1.5}, "Pd 4d": {"electrons_per_atom": 8.7, "centre_eV": -4.09, "lower_mark_eV": -5.7, "upper_mark_eV": -2.3}, "Se 4p": {"electrons_per_atom": 4.5, "centre_eV": -3.65, "lower_mark_eV": -6.0, "upper_mark_eV": -0.9}}, "states_at_the_fermi_level_per_eV_per_atom": 0.42, "mean_states_per_eV_per_atom_in_ranges_from_the_fermi_level": {"−1.5 to 0 eV": 0.49, "−0.3 to 0 eV": 0.41, "0 to 0.3 eV": 0.45, "0 to 1.5 eV": 0.59}, "shares_at_the_fermi_level_percent": {"Se 4p": 63, "Ni 3d": 13, "Pd 4d": 10, "Cu 3d": 8, "the rest": 6}, "states_at_the_fermi_level_per_eV_per_atom_of_its_element": {"Cu 3d": 0.24, "Ni 3d": 0.37, "Pd 4d": 0.29, "Se 4p": 0.47}}, "structure": {"cell": {"a": 7.167, "b": 7.337, "c": 10.328}, "sites": [["Cu", "4e", 0, 0.25, 0.6326], ["Ni", "4c", 0.25, 0.25, 0.25], ["Pd", "4a", 0, 0, 0], ["Se", "8h", 0, 0.0243, 0.2434], ["Se", "8i", 0.239, 0.25, 0.013]], "relaxed_in": "r²SCAN", "starting_structure": "a calculated one from the Alexandria database"}, "ground_state": {"method": "r²SCAN", "program": "our DFT code", "energy_above_hull_meV_per_atom": 0, "magnetic_order": "ferromagnetic"}, "notes_on_the_results": {"notes": ["Within 1.5 eV of the Fermi level the density of states, per eV and atom and averaged over about 0.1 eV, is highest (0.80) at the lower end of that range. Within 1.5 eV of the Fermi level it is lowest (0.34) at −1.00 eV."]}, "run_times": {"this_property": ["Our DFT code, r²SCAN single point with density of states (14 atoms, 7×7×7 k-mesh, 13×13×13 k-mesh for the density of states, spin-polarised): 3.3 min on 16 vCPUs (Intel Xeon)."]}}